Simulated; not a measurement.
{"formula": "CsAlH2", "space_group": "Cmcm", "property": "effective masses", "method": {"name": "r²SCAN without spin–orbit coupling or phonons, as the bare bands' conductivity masses, averaged over each edge's carriers at 300 K", "program": "The DFT code and BoltzTraP2 26.3.1", "known_error": "In our tests against HSE06 with spin–orbit coupling, r²SCAN's mean masses were 8% off for the electrons of 12 semiconductors and 13% off for the holes of nine, which were mostly too light."}, "notes": ["The layers lie in the ac plane.", "A carrier's mass is the harmonic mean over directions.", "The distance to the next band is the least at one k-point, among the states within 0.1 eV of the edge."], "structure": {"cell": {"a": 6.087, "b": 12.906, "c": 4.869}, "sites": [["Cs", "4c", 0, 0.1478, 0.25], ["Al", "4c", 0, 0.4527, 0.25], ["H", "8g", 0.2094, 0.3688, 0.25]], "relaxed_in": "r²SCAN", "starting_structure": "a calculated one from the Open Quantum Materials Database"}, "values": {"electron_mass_mₑ": 0.32, "electron_masses_by_direction_mₑ": {"along c": 0.13, "along a": 0.66, "along b": 2.2}, "electron_mass_within_layers_mₑ": 0.22, "electron_density_of_states_mass_mₑ": 0.54, "effective_density_of_conduction_states_at_300_K_per_cm3": 9.9e+18, "conduction_bottom_at": "Γ", "distance_to_the_next_conduction_band_eV": 0.72, "hole_mass_mₑ": 0.34, "hole_masses_by_direction_mₑ": {"along c": 0.12, "along a": 3.3, "along b": 6.9}, "hole_mass_within_layers_mₑ": 0.23, "hole_density_of_states_mass_mₑ": 1.2, "effective_density_of_valence_states_at_300_K_per_cm3": 3.4e+19, "valence_top_at": "Γ", "distance_to_the_next_valence_band_eV": 1.6}, "ground_state": {"method": "r²SCAN", "program": "dft", "energy_above_hull_meV_per_atom": 2, "magnetic_order": "none"}, "notes_on_the_results": {"notes": ["The remaining notes are on the crystal's structure and ground state.", "At its size, the gap in r²SCAN is typically 20 to 40% too narrow, by our tests, and can be under half the real one."]}, "run_times": {"this_property": ["r²SCAN single point with band energies, 2 runs (8 atoms, 48 k-points): 7 s (bands at 68 k-points) and 14 s (bands at 131 k-points) on 4 vCPUs (Intel Xeon).", "r²SCAN single point with band energies, 4 runs (8 atoms, 48 k-points): from 4 s to 7 s (both of those: bands at 320 k-points) on 16 vCPUs (Intel Xeon), summing to 23 s.", "BoltzTraP2, band interpolation and Boltzmann transport (8 atoms, 3 bands, 686 irreducible k-points): 24 s on 4 vCPUs (Intel Xeon).", "Together these used 9.1 vCPU-minutes."]}}